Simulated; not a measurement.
{"formula": "Mg3TaRh4", "space_group": "Pmmm", "property": "optical response and colour of a metal", "method": {"name": "r²SCAN", "program": "dft", "known_error": "In our tests on 21 metals, its reflectance near 633 nm missed the measured one by 4 percentage points in the median, but by 19 to 28 in copper, TiN and AuAl₂, and in an earlier test by 38 in VN."}, "notes": ["The spectrum is that of independent particles, without local fields or spin–orbit coupling. The free electrons' damping isn't calculated, but taken as 0.1 eV. The transitions between bands are smeared by 0.1 eV, and their lifetimes, which would smooth peaks and dips, are left out.", "A reflectance is a flat surface's at normal incidence, and the colour is that of its mirror reflection in daylight. They and ε are means over polarisations. The film is free-standing and has that mean ε, and the sunlight is AM1.5G. The sphere is far smaller than the wavelength, and a value for a range is a mean over photon energy.", "The lowest plasmon is taken as the first energy at which ε₁ rises through zero with an ε₂ under 2, or under 5 if that zero is sharp. The strongest peak of energy loss can lie far higher. Over 8 eV ε₁ often grazes zero, so the plasmon can be many eV wide, and another zero could have counted. Its energy hasn't been tested against measurement."], "values": {"unscreened_plasma_energy_of_free_electrons_eV": 3.86, "least_unscreened_plasma_energy_over_polarisations_eV": 3.47, "polarisation_of_plasmon_and_onset": "along b", "lowest_plasmon_eV": 14.91, "interband_onset_eV": null, "reflectance_percent": {"450 nm": 51, "550 nm": 54, "633 nm": 55, "650 nm": 55}, "permittivity_at_633_nm": {"ε1": 0.99, "ε2": 21}, "interband_ε2": {"0.5 eV": 44, "0.75 eV": 48, "1 eV": 29, "1.25 eV": 27, "1.5 eV": 27, "2 eV": 21, "3 eV": 16, "5 eV": 10}, "colour_CIELAB": {"L*": 78, "a*": 0, "b*": 3, "C*": 3}, "sunlight_absorbed_by_an_opaque_piece_percent": 43, "daylight_through_a_10_nm_film_percent": 22, "width_of_hyperbolic_range_eV": 0.0, "absorption_of_a_small_sphere_in_water_um2_per_um3": {"400 to 700 nm": 14, "700 to 1350 nm": 5.0}, "mean_interband_ε2_from_800_to_2500_nm": 34}, "structure": {"cell": {"a": 3.172, "b": 4.398, "c": 8.669}, "sites": [["Mg", "1a", 0, 0, 0], ["Mg", "2r", 0, 0.5, 0.2425], ["Ta", "1c", 0, 0, 0.5], ["Rh", "1f", 0.5, 0.5, 0], ["Rh", "1h", 0.5, 0.5, 0.5], ["Rh", "2s", 0.5, 0, 0.2646]], "relaxed_in": "r²SCAN", "starting_structure": "a calculated one from the Alexandria database"}, "ground_state": {"method": "r²SCAN", "program": "dft", "energy_above_hull_meV_per_atom": 30, "magnetic_order": "none"}, "notes_on_the_results": {"notes": ["The free electrons' plasma energy is 3.86 eV (3.5 along a, 4.1 along b and 4.0 along c). The plasmon is given for light polarised along b, where the crystal conducts best. That polarisation's ε₁ first rises through zero at 0.62 eV, but with an ε₂ of 39 that is too damped to count as a plasmon. The lowest zero that is sharp, or has little loss, is the plasmon at 14.91 eV.", "For light polarised along b, the ε₂ of the transitions between bands is already over 1 at 0.3 eV, the lowest energy that is looked at, so no onset is given. A clear window, in which it stays under 1 just above the plasmon, is looked for only where the plasmon lies under 5 eV.", "At 633 nm, by axis, ε is 7.5 + 21i along a, −5.1 + 22i along b and 0.58 + 22i along c. Depending on the polarisation, it reflects 50% along a, 60% along b and 54% along c, a contrast of 10 points.", "The absorption of a small sphere of it in water has no strong, clear peak between 0.5 and 5 eV, but rises to 54 μm² per μm³ by 5 eV. The sphere's plasmon needs ε₁ near −3.5 and a small ε₂.", "From 1.30 eV to 2.71 eV, ε₁ is negative for one polarisation and positive for another, and that is the widest of several such stretches. But to count as hyperbolic it has to be larger in size than ε₂ in both, and no such range is 0.05 eV wide. Within that stretch it comes nearest at 2.18 eV, where ε is 7.6 + 23i along a, −6.0 + 18i along b and 0.36 + 19i along c.", "The remaining notes are on the crystal's structure and ground state.", "The crystal lies 30 meV per atom above another structure of this formula, one built by analogy with a form of ThMg₃Rh₄, in space group R-3m."]}, "run_times": {"this_property": ["r²SCAN single point with independent-particle optics (8 atoms, 512 k-points, 119 bands, k·p interpolation between the k-points): 2.1 min on 4 vCPUs (AMD EPYC)."]}}